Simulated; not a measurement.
{"material": "amorphous SiO₂/largely crystalline HfO₂ with an oxide layer of 75% Sc and 25% Be", "family": "dipole layers between amorphous silica and largely crystalline hafnia", "design": {"dopant": "Be", "codopant": "Sc", "share": 75}, "added_cations_1e14_per_cm2": {"Be": 1.81, "Sc": 5.44}, "method": "Learned potentials made this structure. NEP89 quenched the two films, and PET-MAD relaxed them, and then, with every mass set to 25 u, melted the middle of the stack at 5000 K, held it at 3200 K for 4.5 ps, cooled it to 1400 K in 9 ps and then to 100 K, and relaxed it. r²SCAN at 500 eV (PAW, Γ point, dipole correction) then relaxed it for up to 12 steps, towards 0.12 eV/Å. Atoms tagged 0 stayed where the potentials put them, and those tagged 2 moved as one body. The undoped stacks' and crystalline oxides' values were calculated beforehand in the DFT code, with the same PAW files. A threshold shift is the vacuum step of a blank, which is the same stack with a layer of HfO₂, less this stack's.", "check_against_measurements": "This method missed its check: for six elements, differences between mean shifts were 0.32 V off, where 0.25 was allowed and predicting no change gives 0.44. That supports a large change's direction, and not its size. The other quantities are unchecked. No measured shift was compared for Be. Measured with Sc alone, in other stacks: −0.05 V for a whole film of its oxide, with fixed charge taken out (Adachi et al., ECS Transactions 11(4), 157, 2007).", "limits": "There is no silicon channel, gate metal or fixed charge, and the layer was put at the interface by hand. The potentials have no explicit long-range electrostatics. PET-MAD's energies favour large dipoles more than r²SCAN's do, so it probably exaggerates differences between layers. The slab's free faces can set its gap. The melt's height is fixed by an assumed volume for each oxide, which the added thickness mostly repeats.", "note": "This is one small glass. Its step scatters from glass to glass by 0.6 to 1.2 V, depending on the layer, so only the mean of many is a prediction. A state's shares are as the DFT code divides it among the atoms, and another division would give other shares.", "zero_of_the_shifts": "The blank only adds HfO₂ to HfO₂, which should shift nothing, yet its vacuum step lies 0.26 ± 0.05 V from that of the stack with no layer, for an unknown cause. So the zero of these shifts is unsure by about that much, and those from the blank were mostly more negative than the measured ones. This layer's mean shift is negative from the blank and positive from the stack with no layer, so the calculation doesn't show which way it moves a threshold.", "threshold_shift_of_all_cells_V": {"mean": -0.103, "standard_error": 0.061, "cells": 128, "mean_from_the_stack_with_no_layer": 0.162}, "r2SCAN": {"vacuum_step_hafnia_less_silica_eV": -1.796, "slab_gap_eV": 4.415, "highest_filled_state_shares": {"Si": 0.0, "O": 0.93, "Hf": 0.04, "Sc": 0.03, "Be": 0.0}, "lowest_empty_state_shares": {"Si": 0.0, "O": 0.41, "Hf": 0.52, "Sc": 0.07, "Be": 0.0}, "threshold_shift_V": -0.296, "largest_force_left_eV_per_angstrom": 0.068, "dopants": {"Be": {"effective_coordination_number": 2.98, "oxygen_bond_angstrom": 1.551, "share_of_its_oxygens_on_Si": 0.5, "share_of_its_oxygens_on_Hf": 0.5}, "Sc": {"effective_coordination_number": 4.38, "oxygen_bond_angstrom": 2.036, "share_of_its_oxygens_on_Si": 0.24, "share_of_its_oxygens_on_Hf": 0.76}}, "Si_O_Si_bridges": 43, "oxygens_on_one_Si": 10, "O_O_bonds": 0}, "structure_from_the_learned_potentials": {"cell_angstrom": [10.5, 10.5, 28.0], "elements": "Si O Si Si Si O O O O Si O O Si O O O O O Si O O Si O O Si Si O Si O Si O O O O Si O O Si O Si O O O Si Si O Si Si Si O Si O O O Si O O O O O O O O Si O O O O O Si O O O Hf Hf Hf Hf Hf Hf O Hf O Hf O O O O O Hf Hf O O O O Hf O O O Hf O O O O O Hf O O O O Hf Hf Hf Hf O O O O O O O O Hf O Hf O O O Hf O O O O Hf O O O O Hf O Hf O O Hf O O O Sc Be Sc O Sc O O O O O Be Sc Sc Sc O O O", "tags": "1111011000111011111000110010011000100100011110010011110001100100001101111212212111112121222112222111121212112122121122111121122111221122222212221111111111111111111", "positions_angstrom": [[1.81, 10.286, 14.107], [2.442, 8.862, 14.67], [5.418, 6.141, 10.974], [2.343, 7.418, 9.405], [8.864, 7.868, 6.242], [10.38, 2.162, 11.731], [1.549, 6.264, 10.211], [5.533, 2.681, 6.579], [7.373, 4.471, 5.939], [2.384, 2.802, 8.795], [4.309, 8.712, 12.778], [9.423, 4.052, 10.26], [5.891, 4.627, 13.399], [10.433, 10.126, 8.47], [4.41, 10.179, 10.558], [8.831, 1.277, 9.682], [9.198, 10.304, 11.837], [3.303, 1.766, 9.604], [7.631, 7.424, 9.285], [9.747, 3.645, 5.29], [7.304, 3.575, 8.383], [9.928, 2.061, 5.67], [6.115, 7.374, 10.075], [2.397, 10.405, 12.556], [4.35, 5.27, 8.699], [6.373, 3.944, 7.09], [2.563, 8.556, 10.56], [0.784, 9.171, 7.458], [3.167, 4.187, 8.58], [2.203, 5.766, 11.619], [1.427, 4.301, 11.721], [6.188, 0.344, 5.56], [8.029, 0.079, 7.406], [1.421, 7.861, 8.143], [0.324, 3.462, 10.861], [2.064, 2.247, 7.332], [4.922, 0.519, 7.913], [6.205, 1.886, 11.818], [10.311, 8.581, 6.321], [8.949, 4.845, 6.072], [3.718, 6.763, 8.779], [0.236, 9.74, 14.119], [9.628, 6.416, 14.654], [8.566, 4.501, 8.956], [4.642, 0.883, 9.507], [1.906, 10.106, 6.775], [2.13, 1.106, 6.198], [9.086, 1.289, 11.285], [5.07, 1.144, 6.413], [5.334, 5.141, 7.431], [8.812, 8.718, 11.719], [10.078, 7.86, 12.194], [7.83, 2.064, 11.989], [6.296, 5.744, 12.275], [7.746, 10.481, 5.8], [3.649, 1.097, 5.615], [9.071, 6.394, 5.567], [5.311, 4.894, 9.941], [5.83, 1.721, 10.257], [9.815, 1.931, 7.3], [0.899, 1.515, 5.2], [5.658, 3.204, 12.601], [9.45, 4.824, 7.629], [9.256, 0.728, 8.238], [8.181, 7.773, 7.727], [7.981, 8.925, 5.36], [4.572, 5.118, 14.161], [3.82, 6.097, 11.475], [8.751, 1.072, 5.083], [3.408, 9.468, 11.625], [8.494, 8.471, 10.14], [0.997, 2.941, 9.512], [10.403, 8.638, 17.049], [6.998, 9.091, 22.488], [5.421, 7.553, 17.134], [8.748, 6.507, 21.389], [5.245, 1.256, 21.386], [3.593, 4.906, 18.721], [5.246, 6.505, 21.39], [6.889, 6.013, 16.927], [6.994, 4.91, 18.809], [3.434, 1.232, 17.35], [8.743, 2.252, 17.569], [1.675, 3.798, 15.263], [1.745, 10.386, 22.857], [5.446, 2.008, 15.494], [0.001, 5.099, 20.91], [1.726, 6.226, 19.19], [10.497, 9.094, 22.489], [1.746, 6.506, 21.393], [10.493, 10.348, 20.905], [1.656, 0.906, 19.317], [3.725, 3.776, 16.902], [3.494, 10.343, 20.902], [10.497, 3.842, 22.491], [6.998, 2.368, 21.099], [1.744, 2.692, 22.914], [5.336, 6.292, 19.14], [0.493, 7.597, 13.914], [5.029, 8.174, 15.235], [8.574, 6.267, 19.264], [8.748, 7.943, 22.916], [4.96, 9.061, 18.389], [5.246, 10.384, 22.859], [6.998, 10.058, 18.767], [10.498, 7.624, 21.098], [10.416, 0.887, 17.175], [3.538, 6.439, 17.208], [8.744, 10.385, 22.863], [3.433, 10.396, 18.838], [8.748, 1.256, 21.388], [3.497, 9.092, 22.487], [0.048, 10.114, 18.749], [1.746, 7.946, 22.917], [7.045, 1.008, 17.421], [10.391, 3.475, 17.086], [6.998, 10.342, 20.903], [3.496, 7.618, 21.101], [5.258, 0.961, 19.254], [8.813, 9.016, 19.064], [1.971, 9.006, 18.477], [5.266, 2.245, 17.406], [10.496, 2.376, 21.096], [1.798, 2.398, 16.697], [8.754, 3.711, 19.043], [6.998, 7.618, 21.1], [8.744, 5.134, 22.86], [1.52, 7.325, 17.442], [8.827, 0.998, 19.242], [10.351, 6.036, 17.412], [5.247, 2.692, 22.913], [3.493, 5.091, 20.907], [0.084, 4.65, 18.867], [5.261, 3.73, 18.946], [6.994, 5.092, 20.905], [3.496, 2.369, 21.099], [5.244, 5.133, 22.863], [3.495, 3.84, 22.49], [8.748, 2.693, 22.916], [1.744, 1.258, 21.385], [8.821, 2.003, 15.448], [5.247, 7.943, 22.913], [6.997, 3.84, 22.488], [1.746, 5.135, 22.87], [7.985, 5.886, 9.494], [7.14, 8.622, 17.248], [6.267, 9.33, 13.678], [3.843, 8.378, 14.248], [7.022, 1.814, 14.49], [1.868, 3.696, 18.626], [0.057, 5.0, 15.595], [7.094, 3.584, 17.105], [7.034, 4.316, 14.529], [7.63, 10.312, 14.765], [7.507, 8.419, 12.596], [1.567, 6.465, 15.582], [6.984, 4.705, 16.007], [8.764, 7.535, 17.695], [9.45, 0.115, 15.405], [3.173, 5.116, 15.441], [1.832, 1.05, 15.094], [1.851, 6.492, 12.999], [5.911, 0.679, 12.855]]}, "structure_after_r2SCAN": {"cell_angstrom": [10.5, 10.5, 28.0], "elements": "Si O Si Si Si O O O O Si O O Si O O O O O Si O O Si O O Si Si O Si O Si O O O O Si O O Si O Si O O O Si Si O Si Si Si O Si O O O Si O O O O O O O O Si O O O O O Si O O O Hf Hf Hf Hf Hf Hf O Hf O Hf O O O O O Hf Hf O O O O Hf O O O Hf O O O O O Hf O O O O Hf Hf Hf Hf O O O O O O O O Hf O Hf O O O Hf O O O O Hf O O O O Hf O Hf O O Hf O O O Sc Be Sc O Sc O O O O O Be Sc Sc Sc O O O", "tags": "1111011000111011111000110010011000100100011110010011110001100100001101111212212111112121222112222111121212112122121122111121122111221122222212221111111111111111111", "positions_angstrom": [[1.757, 10.299, 13.985], [2.42, 8.913, 14.597], [5.417, 6.152, 10.939], [2.339, 7.406, 9.385], [8.864, 7.868, 6.242], [10.356, 2.175, 11.738], [1.546, 6.245, 10.181], [5.533, 2.681, 6.579], [7.373, 4.471, 5.939], [2.384, 2.802, 8.795], [4.292, 8.719, 12.696], [9.428, 4.063, 10.254], [5.87, 4.628, 13.316], [10.433, 10.126, 8.47], [4.414, 10.166, 10.499], [8.825, 1.297, 9.673], [9.145, 10.333, 11.83], [3.301, 1.772, 9.611], [7.615, 7.432, 9.261], [9.747, 3.645, 5.29], [7.304, 3.575, 8.383], [9.928, 2.061, 5.67], [6.094, 7.378, 10.026], [2.379, 10.423, 12.456], [4.35, 5.27, 8.699], [6.373, 3.944, 7.09], [2.544, 8.552, 10.521], [0.784, 9.171, 7.458], [3.167, 4.187, 8.58], [2.212, 5.749, 11.577], [1.448, 4.282, 11.694], [6.188, 0.344, 5.56], [8.029, 0.079, 7.406], [1.421, 7.861, 8.143], [0.32, 3.456, 10.849], [2.064, 2.247, 7.332], [4.922, 0.519, 7.913], [6.178, 1.905, 11.755], [10.311, 8.581, 6.321], [8.949, 4.845, 6.072], [3.718, 6.763, 8.779], [0.202, 9.718, 13.973], [9.528, 6.46, 14.49], [8.561, 4.512, 8.954], [4.637, 0.892, 9.482], [1.906, 10.106, 6.775], [2.13, 1.106, 6.198], [9.056, 1.318, 11.273], [5.07, 1.144, 6.413], [5.334, 5.141, 7.431], [8.789, 8.745, 11.653], [10.078, 7.876, 12.044], [7.799, 2.101, 11.965], [6.302, 5.767, 12.233], [7.746, 10.481, 5.8], [3.649, 1.097, 5.615], [9.071, 6.394, 5.567], [5.314, 4.887, 9.933], [5.839, 1.729, 10.195], [9.815, 1.931, 7.3], [0.899, 1.515, 5.2], [5.595, 3.227, 12.5], [9.45, 4.824, 7.629], [9.256, 0.728, 8.238], [8.181, 7.773, 7.727], [7.981, 8.925, 5.36], [4.583, 5.129, 14.125], [3.822, 6.097, 11.448], [8.751, 1.072, 5.083], [3.397, 9.478, 11.553], [8.43, 8.541, 10.084], [0.993, 2.919, 9.512], [10.293, 8.649, 16.864], [6.872, 9.065, 22.306], [5.31, 7.536, 17.006], [8.622, 6.481, 21.207], [5.119, 1.229, 21.204], [3.462, 4.899, 18.543], [5.12, 6.478, 21.208], [6.786, 6.004, 16.763], [6.878, 4.898, 18.64], [3.301, 1.231, 17.169], [8.626, 2.25, 17.413], [1.538, 3.825, 15.1], [1.619, 10.36, 22.675], [5.318, 2.028, 15.323], [-0.125, 5.072, 20.728], [1.599, 6.232, 19.018], [10.371, 9.068, 22.307], [1.62, 6.479, 21.211], [10.367, 10.321, 20.723], [1.536, 0.899, 19.139], [3.571, 3.773, 16.73], [3.368, 10.316, 20.72], [10.371, 3.815, 22.309], [6.872, 2.342, 20.917], [1.618, 2.666, 22.732], [5.217, 6.29, 18.97], [0.434, 7.604, 13.787], [4.977, 8.192, 15.128], [8.464, 6.251, 19.084], [8.622, 7.916, 22.734], [4.838, 9.059, 18.229], [5.12, 10.358, 22.677], [6.879, 10.06, 18.582], [10.372, 7.598, 20.916], [10.311, 0.901, 17.022], [3.418, 6.431, 17.034], [8.618, 10.358, 22.681], [3.313, 10.394, 18.657], [8.622, 1.23, 21.206], [3.371, 9.065, 22.305], [-0.059, 10.104, 18.569], [1.62, 7.919, 22.735], [6.927, 1.009, 17.236], [10.272, 3.486, 16.932], [6.872, 10.315, 20.721], [3.37, 7.591, 20.919], [5.135, 0.959, 19.067], [8.707, 9.01, 18.886], [1.86, 9.012, 18.287], [5.123, 2.242, 17.228], [10.37, 2.349, 20.914], [1.677, 2.429, 16.536], [8.629, 3.699, 18.886], [6.872, 7.592, 20.918], [8.618, 5.107, 22.678], [1.408, 7.328, 17.274], [8.702, 0.982, 19.062], [10.23, 6.046, 17.231], [5.121, 2.666, 22.731], [3.367, 5.064, 20.725], [-0.055, 4.663, 18.691], [5.132, 3.733, 18.76], [6.868, 5.066, 20.723], [3.37, 2.342, 20.917], [5.118, 5.107, 22.681], [3.369, 3.814, 22.308], [8.622, 2.666, 22.734], [1.618, 1.231, 21.203], [8.762, 2.04, 15.295], [5.121, 7.917, 22.731], [6.871, 3.813, 22.306], [1.62, 5.108, 22.688], [7.993, 5.901, 9.503], [7.015, 8.61, 17.112], [6.244, 9.317, 13.608], [3.808, 8.424, 14.153], [6.955, 1.817, 14.401], [1.739, 3.708, 18.476], [-0.093, 5.006, 15.422], [6.984, 3.576, 16.946], [7.032, 4.282, 14.407], [7.596, 10.322, 14.676], [7.507, 8.404, 12.548], [1.441, 6.472, 15.43], [6.883, 4.697, 15.867], [8.653, 7.542, 17.511], [9.436, 0.165, 15.231], [3.048, 5.134, 15.254], [1.685, 1.085, 14.938], [1.845, 6.487, 12.944], [5.881, 0.685, 12.771]]}, "run_times": ["melt and quench of 2 cells with the learned potential PET-MAD, 64 runs (163 atoms): 2,626 to 5,977 s each on 4 vCPUs (AMD EPYC, Intel Xeon).", "r²SCAN relaxation, 128 runs (163 atoms): 97 to 1,027 s each on 16 vCPUs (AMD EPYC, Intel Xeon).", "HSE06 single point, 4 runs (163 atoms): 608 to 987 s each on 16 vCPUs (AMD EPYC, Intel Xeon)."]}